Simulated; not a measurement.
{"property": "hyperfine couplings of a paramagnetic defect, as ESR and ENDOR would see them", "host": "α-quartz SiO₂", "formula": "SiO2", "defect": "Al on a site of Si next to N on a site of O", "symbol": "Al_Si–N_O", "charge": 0, "spin_S": "1", "method": "Every coupling is calculated by DFT, and not measured, in the plane-wave PAW program VASP 6.6.1 (a patched build), with the tensors as in Szász, Hornos, Marsman and Gali (Phys. Rev. B 88, 075202). Each is under its method's name: the screened hybrid HSE06; DD-PBE0, an unscreened hybrid with a share of 1/ε∞ = 0.417 of exact exchange (with ε∞ from r²SCAN in our DFT code); the meta-GGA r²SCAN; or the GGA PBEsol. With less exact exchange a trapped carrier tends to spread further. The cell has 144 sites, on r²SCAN's lattice from our DFT code, with the Γ point alone, a cutoff of 400 eV and the PAW files Al_GW, N, O and Si_GW. The starting structure and the spin came from an earlier search over sites, shapes and spins, in r²SCAN and HSE06 in our DFT code. HSE06 relaxed it at that spin, aiming at forces under 0.05 eV/Å. Each method was then made self-consistent at that one structure and spin, from HSE06's orbitals. The contact term includes VASP's perturbative term for the core's polarisation at N and O, which VASP finds with a GGA's potential in every method. It leaves out the frozen core's polarisation at Al and Si. The calculation is scalar-relativistic, with no spin–orbit coupling, and so has no g shift and no orbital term. It has no vibrations either. Nuclear spins, moments and abundances are from EasySpin's table, after Stone (IAEA INDC(NDS)-0658 and 0650).", "lab_check": "For nuclei other than transition-metal guests' own, the method passed its check against 73 measured couplings of 45 centres: HSE06's median error in a coupling's size was 7%, with 65 within 30%. DD-PBE0's was 7%, r²SCAN's 10% and PBEsol's 19%. HSE06's median error in 16 measured quadrupole couplings' sizes was 8%, and 58 of 71 centres had the point group of their source's model. Signs weren't checked, and many of the measured values were read from abstracts or from others' tables. Another 8 measured centres have no finished calculation.", "known_error": "In tests in HSE06 on a few centres, the largest coupling of the atom with the most spin changed by up to 7% in a cell twice as large (5 centres, in SiC, AlN, Si₃N₄ and HfO₂), by up to 3% with a higher cutoff and finer grids (9 centres), and by under 1% when relaxed further (10). In the first two of those tests, weaker couplings changed by up to 11% and 6%. All of those were at the Γ point. For five more centres in smaller cells of InGaZnO₄, In₂O₃ and ZnO, three of them at a mean-value point, the higher cutoff and finer grids changed none by over 4%. In narrower gaps the spin reaches further, and the errors are larger: for Se⁺ in Si, in PBEsol, 512 sites on a mesh changed the nearest Si's coupling by about 20%, and a weaker one by over a factor of two. Each PAW file was tested on a few small radicals or free ions, against all-electron X2C in PySCF in the same functional, with the coupling's operator by our own code. Each isotope below has VASP's error in a for the worst test with s-like spin, and for the worst with pure p or d spin, whose a comes from polarisation alone, where there was such a test. Those errors are percentages of the all-electron HSE06 value, and a positive one lies on the side away from zero. With p or d spin, much of r²SCAN's and PBEsol's difference from HSE06 in a is this error in the core's treatment, so b and the atoms' spins compare the functionals more fairly. The field gradients weren't tested in that way. Quadrupole couplings of B, Zn, Ga, Ge and In may be somewhat off. Searching 61 defects again, with three times the random moves, found a lower state at 7 of their 183 stable charges (4%).", "definitions": "Couplings are for H = S·A·I, with the state's whole spin S, and include the sign of the isotope's magnetic moment. The isotropic part a is the contact term. The axial part b is half of the dipolar principal value of largest size, so an axial tensor has a + 2b along its axis and a − b across it. At g = 2, 28.0 MHz splits a line by 1 mT. Vzz is the electric field gradient's principal value of largest size, and η is |Vxx − Vyy|/|Vzz|. In the methods other than HSE06, b and Vzz are from the principal values whose axes lie nearest to HSE06's. An atom's spin is the net spin, in electrons, of all the space that is nearer to it than to any other atom, so a vacancy's is shared among its neighbours. The parts by angular momentum are those within its PAW sphere, which misses much of a diffuse orbital and can take in some of a neighbour's. Places are in Å from the defect's middle. They and the axes are in the Cartesian frame of the primitive cell below. A small v is a vacancy.", "notes": ["The quadrupole coupling of Al may be somewhat too small, through its PAW file."], "structure_in_HSE06": {"in_words": "One N lies on a 2-fold site of O, with 1 Si at 1.77 Å and 1 Al at 1.93 Å. One Al lies 0.36 Å from a 4-fold site of Si, with 3 O at 1.69 to 1.70 Å and 1 N at 1.93 Å. Those two atoms are 1.93 Å apart.", "atoms_as_element_x_y_z_spin": ["N -0.65 -0.29 0.66 1.80", "Al 0.65 0.29 -0.66 0.00", "O 2.09 0.48 0.19 0.01", "O 0.50 -0.99 -1.77 0.02", "O -0.16 1.71 -1.12 0.05", "Si -2.23 -0.10 1.43 0.01"]}, "spin_on_all_atoms_by_element": {"HSE06": {"Al": 0.0, "N": 1.8, "O": 0.19, "Si": 0.01}, "DD-PBE0": {"Al": 0.0, "N": 1.85, "O": 0.14, "Si": 0.01}, "r²SCAN": {"Al": -0.01, "N": 1.76, "O": 0.24, "Si": 0.01}, "PBEsol": {"Al": 0.0, "N": 1.66, "O": 0.33, "Si": 0.02}}, "isotopes": {"¹⁴N": {"I": "1", "γ/2π_MHz/T": 3.078, "Q_barn": 0.02044, "natural_abundance_percent": 99.632, "tests_on_radicals": {"with s-like spin": {"all_electron_a_in_HSE06_MHz": 127, "VASP's_error_percent": {"HSE06": 2, "r²SCAN": 13, "PBEsol": 5}}, "with pure p spin": {"all_electron_a_in_HSE06_MHz": 26.2, "VASP's_error_percent": {"HSE06": 6, "r²SCAN": 67, "PBEsol": 22}}, "VASP's_error_in_b_in_HSE06_percent": 3}}, "²⁷Al": {"I": "5/2", "γ/2π_MHz/T": 11.103, "Q_barn": 0.1466, "natural_abundance_percent": 100.0, "tests_on_radicals": {"with s-like spin": {"all_electron_a_in_HSE06_MHz": 640, "VASP's_error_percent": {"HSE06": -1, "r²SCAN": -5, "PBEsol": 0}}, "with pure p spin": {"all_electron_a_in_HSE06_MHz": -118, "VASP's_error_percent": {"HSE06": 4, "r²SCAN": 11, "PBEsol": -4}}, "VASP's_error_in_b_in_HSE06_percent": 0}}, "²⁹Si": {"I": "1/2", "γ/2π_MHz/T": -8.465, "natural_abundance_percent": 4.6832, "tests_on_radicals": {"with s-like spin": {"all_electron_a_in_HSE06_MHz": -416, "VASP's_error_percent": {"HSE06": 1, "r²SCAN": -5, "PBEsol": 2}}, "with pure p spin": {"all_electron_a_in_HSE06_MHz": -145, "VASP's_error_percent": {"HSE06": 3, "r²SCAN": -15, "PBEsol": 8}}, "VASP's_error_in_b_in_HSE06_percent": -1}}, "¹⁷O": {"I": "5/2", "γ/2π_MHz/T": -5.774, "Q_barn": -0.0256, "natural_abundance_percent": 0.038, "tests_on_radicals": {"with s-like spin": {"all_electron_a_in_HSE06_MHz": -275, "VASP's_error_percent": {"HSE06": 3, "r²SCAN": 15, "PBEsol": 6}}, "with pure p spin": {"all_electron_a_in_HSE06_MHz": -58.8, "VASP's_error_percent": {"HSE06": 5, "r²SCAN": 69, "PBEsol": 19}}, "VASP's_error_in_b_in_HSE06_percent": 2}}}, "about_the_shells": "No symmetry was imposed on the runs. The approximate point group has those of the crystal's operations that keep the nearby atoms within 0.07 Å (0.2 Å in a flexible network, if its bonds match), and the main spins and their couplings within 15%, in HSE06 or on a mesh if one was run. Spins and tensors are averaged over it, since the supercell and its k-point often have less symmetry than the defect. Where they split like nuclei by more than that, the group found is too low. A shell is the nuclei of one element that lie about as far from the defect's middle and whose principal values match within about 5% of the largest, by symmetry or by chance. Its values are their mean, and its place, neighbours and axis are those of one of them. Only the defect's own atoms, those with the most spin and the most strongly coupled are given, and none that lies nearly as close to the defect's image in the next cell. The values are for one frozen structure, whose spin can be gathered on fewer atoms than ESR finds. A real centre that hops or tunnels between like distortions shows their average, and one on another of the host's sites may differ.", "approximate_point_group": "C1", "shells": [{"nucleus": "¹⁴N", "count": 1, "role": "the defect's own and the one with the most spin in HSE06", "place_Å": "-0.65 -0.29 0.66", "neighbours": "1 Si at 1.77 Å and 1 Al at 1.93 Å", "spin_on_each_atom": {"HSE06": 1.801, "DD-PBE0": 1.847, "r²SCAN": 1.758, "PBEsol": 1.658}, "spin_in_its_sphere_in_HSE06": {"s": 0.039, "p": 1.16}, "isotropic_a_MHz": {"HSE06": 22.2, "DD-PBE0": 26.8, "r²SCAN": 47.5, "PBEsol": 17.1}, "core's_part_of_a_in_HSE06_MHz": -43.2, "axial_b_MHz": {"HSE06": -22.0, "DD-PBE0": -22.4, "r²SCAN": -21.7, "PBEsol": -19.9}, "principal_values_in_HSE06_MHz": [44.7, 43.8, -21.8], "axis_of_b_in_HSE06": "0.85 0.05 -0.53", "quadrupole_coupling_eQVzz/h_MHz": {"HSE06": -5.31, "DD-PBE0": -5.44, "r²SCAN": -5.15, "PBEsol": -4.65}, "η_in_HSE06": 0.01}, {"nucleus": "²⁷Al", "count": 1, "role": "the defect's own", "place_Å": "0.65 0.29 -0.66", "from_the_nearest_atom_with_the_most_spin_Å": 1.93, "neighbours": "3 O at 1.69 to 1.70 Å and 1 N at 1.93 Å", "spin_on_each_atom": {"HSE06": -0.003, "DD-PBE0": -0.003, "r²SCAN": -0.008, "PBEsol": -0.003}, "spin_in_its_sphere_in_HSE06": {"s": -0.004, "p": -0.007}, "isotropic_a_MHz": {"HSE06": -15.7, "DD-PBE0": -16.4, "r²SCAN": -18.6, "PBEsol": -15.5}, "axial_b_MHz": {"HSE06": 1.18, "DD-PBE0": 1.17, "r²SCAN": 0.89, "PBEsol": 1.05}, "principal_values_in_HSE06_MHz": [-17.0, -16.7, -13.3], "axis_of_b_in_HSE06": "0.76 0.19 -0.62", "quadrupole_coupling_eQVzz/h_MHz": {"HSE06": 16.5, "DD-PBE0": 17.0, "r²SCAN": 15.4, "PBEsol": 15.2}, "η_in_HSE06": 0.2}, {"nucleus": "²⁹Si", "count": 1, "place_Å": "-2.23 -0.10 1.43", "from_the_nearest_atom_with_the_most_spin_Å": 1.77, "neighbours": "3 O at 1.59 Å and 1 N at 1.77 Å", "spin_on_each_atom": {"HSE06": 0.009, "DD-PBE0": 0.007, "r²SCAN": 0.001, "PBEsol": 0.01}, "spin_in_its_sphere_in_HSE06": {"s": -0.006, "p": -0.012, "d": 0.007}, "isotropic_a_MHz": {"HSE06": 27.3, "DD-PBE0": 29.6, "r²SCAN": 30.6, "PBEsol": 26.2}, "axial_b_MHz": {"HSE06": -0.86, "DD-PBE0": -0.83, "r²SCAN": -0.77, "PBEsol": -0.84}, "principal_values_in_HSE06_MHz": [28.3, 28.0, 25.6], "axis_of_b_in_HSE06": "-0.64 -0.41 0.65"}, {"nucleus": "¹⁷O", "count": 1, "place_Å": "-0.16 1.71 -1.12", "from_the_nearest_atom_with_the_most_spin_Å": 2.71, "neighbours": "1 Si at 1.59 Å and 1 Al at 1.70 Å", "spin_on_each_atom": {"HSE06": 0.05, "DD-PBE0": 0.036, "r²SCAN": 0.066, "PBEsol": 0.089}, "spin_in_its_sphere_in_HSE06": {"s": 0.002, "p": 0.044}, "isotropic_a_MHz": {"HSE06": -7.17, "DD-PBE0": -7.34, "r²SCAN": -9.02, "PBEsol": -6.22}, "core's_part_of_a_in_HSE06_MHz": 3.62, "axial_b_MHz": {"HSE06": -4.36, "DD-PBE0": -3.37, "r²SCAN": -5.55, "PBEsol": -6.84}, "principal_values_in_HSE06_MHz": [-15.9, -3.17, -2.45], "axis_of_b_in_HSE06": "-0.50 -0.58 0.65", "quadrupole_coupling_eQVzz/h_MHz": {"HSE06": -3.44, "DD-PBE0": -3.61, "r²SCAN": -3.07, "PBEsol": -2.95}, "η_in_HSE06": 0.03}, {"nucleus": "¹⁷O", "count": 1, "place_Å": "-3.13 0.39 0.21", "from_the_nearest_atom_with_the_most_spin_Å": 2.61, "neighbours": "2 Si at 1.59 to 1.62 Å", "spin_on_each_atom": {"HSE06": 0.034, "DD-PBE0": 0.029, "r²SCAN": 0.04, "PBEsol": 0.049}, "spin_in_its_sphere_in_HSE06": {"s": 0.002, "p": 0.029}, "isotropic_a_MHz": {"HSE06": -8.94, "DD-PBE0": -9.07, "r²SCAN": -10.0, "PBEsol": -8.33}, "core's_part_of_a_in_HSE06_MHz": 2.34, "axial_b_MHz": {"HSE06": -2.76, "DD-PBE0": -2.41, "r²SCAN": -3.21, "PBEsol": -3.49}, "principal_values_in_HSE06_MHz": [-14.5, -6.71, -5.64], "axis_of_b_in_HSE06": "0.92 -0.28 -0.28", "quadrupole_coupling_eQVzz/h_MHz": {"HSE06": -5.12, "DD-PBE0": -5.26, "r²SCAN": -4.8, "PBEsol": -4.69}, "η_in_HSE06": 0.18}, {"nucleus": "¹⁷O", "count": 1, "place_Å": "0.50 -0.99 -1.77", "from_the_nearest_atom_with_the_most_spin_Å": 2.78, "neighbours": "1 Si at 1.58 Å and 1 Al at 1.70 Å", "spin_on_each_atom": {"HSE06": 0.02, "DD-PBE0": 0.014, "r²SCAN": 0.029, "PBEsol": 0.042}, "spin_in_its_sphere_in_HSE06": {"s": 0.001, "p": 0.018}, "isotropic_a_MHz": {"HSE06": -3.54, "DD-PBE0": -3.29, "r²SCAN": -4.45, "PBEsol": -3.62}, "core's_part_of_a_in_HSE06_MHz": 1.45, "axial_b_MHz": {"HSE06": -1.9, "DD-PBE0": -1.46, "r²SCAN": -2.54, "PBEsol": -3.31}, "principal_values_in_HSE06_MHz": [-7.34, -1.79, -1.49], "axis_of_b_in_HSE06": "-0.60 -0.16 0.78", "quadrupole_coupling_eQVzz/h_MHz": {"HSE06": -3.45, "DD-PBE0": -3.56, "r²SCAN": -3.11, "PBEsol": -3.07}, "η_in_HSE06": 0.24}, {"nucleus": "¹⁷O", "count": 1, "place_Å": "-2.03 1.01 2.56", "from_the_nearest_atom_with_the_most_spin_Å": 2.68, "neighbours": "2 Si at 1.59 to 1.62 Å", "spin_on_each_atom": {"HSE06": 0.035, "DD-PBE0": 0.029, "r²SCAN": 0.042, "PBEsol": 0.05}, "spin_in_its_sphere_in_HSE06": {"s": 0.001, "p": 0.031}, "isotropic_a_MHz": {"HSE06": -0.79, "DD-PBE0": -1.37, "r²SCAN": -1.43, "PBEsol": 0.31}, "core's_part_of_a_in_HSE06_MHz": 2.73, "axial_b_MHz": {"HSE06": -3.0, "DD-PBE0": -2.61, "r²SCAN": -3.48, "PBEsol": -3.72}, "principal_values_in_HSE06_MHz": [-6.79, 2.85, 1.59], "axis_of_b_in_HSE06": "0.75 -0.29 -0.60", "quadrupole_coupling_eQVzz/h_MHz": {"HSE06": -5.25, "DD-PBE0": -5.39, "r²SCAN": -4.96, "PBEsol": -4.89}, "η_in_HSE06": 0.32}, {"nucleus": "¹⁷O", "count": 1, "place_Å": "-2.65 -1.51 2.02", "from_the_nearest_atom_with_the_most_spin_Å": 2.72, "neighbours": "2 Si at 1.59 to 1.63 Å", "spin_on_each_atom": {"HSE06": 0.013, "DD-PBE0": 0.01, "r²SCAN": 0.016, "PBEsol": 0.02}, "spin_in_its_sphere_in_HSE06": {"s": 0.001, "p": 0.011}, "isotropic_a_MHz": {"HSE06": -2.65, "DD-PBE0": -2.39, "r²SCAN": -3.02, "PBEsol": -2.71}, "core's_part_of_a_in_HSE06_MHz": 0.86, "axial_b_MHz": {"HSE06": -1.05, "DD-PBE0": -0.91, "r²SCAN": -1.25, "PBEsol": -1.36}, "principal_values_in_HSE06_MHz": [-4.75, -1.85, -1.35], "axis_of_b_in_HSE06": "0.91 -0.03 -0.41", "quadrupole_coupling_eQVzz/h_MHz": {"HSE06": -5.1, "DD-PBE0": -5.23, "r²SCAN": -4.82, "PBEsol": -4.74}, "η_in_HSE06": 0.33}], "zero_field_splitting": {"about": "It's for H = D(Sz² − S(S+1)/3) + E(Sx² − Sy²), and has only the electrons' magnetic dipole interaction, in one spin-polarised determinant. That leaves out spin–orbit coupling, which matters beside heavier atoms, or where two spins share one atom or a diatomic. It isn't corrected for spin contamination, which can change it by tens of per cent. A D or an E under about 150 MHz can be wholly the supercell's, and where E is near D/3, D's sign means little. Unless symmetry makes it zero, a small E beside a large D is rough, and is given only as a bound. It missed its check against 8 measured centres in diamond, SiC and h-BN: HSE06's median error in D's size was 42%, with 6 too large, and PBEsol's was 23%.", "D_MHz": {"HSE06": 50011, "DD-PBE0": 52677, "r²SCAN": 49890, "PBEsol": 40908}, "size_of_E_MHz": {"HSE06": "under 410", "DD-PBE0": "under 440", "r²SCAN": "under 430", "PBEsol": "under 320"}, "axis_in_HSE06": "0.85 0.05 -0.53"}, "agreement_between_methods": {"about": "Each is against HSE06. The overlap is 1 − Σ|s − s′|/Σ(|s| + |s′|) over all atoms, and is 1 where their spins are the same. The counts and the mean are over the shells above that have a principal value of 5 MHz or more in HSE06, and the mean is of the changes' sizes, in the principal value whose axis lies nearest to that of HSE06's largest.", "DD-PBE0": {"overlap_of_the_atoms'_spins": 0.98, "shells_with_the_same_sign_of_a": "7 of 7", "same_strongest_shell": true, "mean_change_in_the_largest_principal_value_percent": 8}, "r²SCAN": {"overlap_of_the_atoms'_spins": 0.97, "shells_with_the_same_sign_of_a": "7 of 7", "same_strongest_shell": true, "mean_change_in_the_largest_principal_value_percent": 25}, "PBEsol": {"overlap_of_the_atoms'_spins": 0.93, "shells_with_the_same_sign_of_a": "6 of 7", "same_strongest_shell": true, "mean_change_in_the_largest_principal_value_percent": 14}}, "host_crystal": {"space_group": "P3_221", "primitive_cell_Å": ["4.9192 0.0000 0.0000", "-2.4596 4.2602 0.0000", "0.0000 0.0000 5.4160"], "supercell_matrix": [[-2, 1, 0], [-2, -3, 0], [2, 1, 2]], "nearest_image_Å": 13}, "run_times": ["a rough start in PBEsol or PBEsol+U, an HSE06 relaxation, and the couplings in HSE06 and then in the three other methods, in VASP (144 atoms): 4,336 s on 16 vCPUs (AMD EPYC)."]}